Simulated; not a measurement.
{"formula": "HgIn4I2Br2", "space_group": "C2/m", "property": "electric field gradients and quadrupole couplings", "method": {"name": "r²SCAN+rVV10", "program": "dft", "known_error": "These runs use's own PAW data, which differ from the ground state's."}, "notes": ["The gradients are for atoms at rest. Vzz is the tensor's principal value of largest size. A coupling is the size of eQVzz/h, for the isotope's tabulated quadrupole moment Q (Stone, IAEA, INDC(NDS)-0833, 2021). A site's number counts its element's sites in the structure's order.", "Spin–orbit coupling is left out, which can move the gradients at and beside Hg, In and I. In our tests it moved some heavy elements' by next to nothing, and Bi's in Bi₂Se₃ by over half.", "We haven't compared a gradient at Hg with measurement, so the known error doesn't cover it.", "The remaining notes are on the crystal's structure and ground state.", "With spin–orbit coupling a gap in r²SCAN+rVV10 is usually too narrow, so it needn't be nearer the real one than the gap without."], "caution": "Some of these results are doubtful; see the notes after them.", "values": {"sites": {"Hg": {"Vzz_1e21_V_per_m2": 15.4, "asymmetry": 0.87, "Vzz_axis": "at 76° to its shortest bond (to In)", "isotope": "201Hg", "quadrupole_coupling_size_MHz": 144, "highest_NQR_line_MHz": 80.6}, "In1": {"Vzz_1e21_V_per_m2": -2.56, "asymmetry": 0.8, "isotope": "115In", "quadrupole_coupling_size_MHz": 47.8, "highest_NQR_line_MHz": 7.54}, "In2": {"Vzz_1e21_V_per_m2": 2.5, "asymmetry": 0.37, "isotope": "115In", "quadrupole_coupling_size_MHz": 46.7, "highest_NQR_line_MHz": 7.7}, "I": {"Vzz_1e21_V_per_m2": -14.7, "asymmetry": 0.49, "isotope": "127I", "quadrupole_coupling_size_MHz": 245, "highest_NQR_line_MHz": 70.4}, "Br": {"Vzz_1e21_V_per_m2": 8.5, "asymmetry": 0.23, "isotope": "79Br", "quadrupole_coupling_size_MHz": 63.4, "highest_NQR_line_MHz": 32.0}}}, "structure": {"cell": {"a": 20.469, "b": 4.67, "c": 6.525, "beta": 103.59}, "sites": [["Hg", "2a", 0, 0, 0], ["In", "4i", 0.2592, 0, 0.3122], ["In", "4i", 0.4596, 0, 0.252], ["I", "4i", 0.1101, 0, 0.5337], ["Br", "4i", 0.3271, 0, 0.9415]], "relaxed_in": "r²SCAN+rVV10", "starting_structure": "a calculated one from the Alexandria database"}, "ground_state": {"method": "r²SCAN+rVV10", "program": "dft", "energy_above_hull_meV_per_atom": 34, "magnetic_order": "none"}, "notes_on_the_results": {"notes": ["Where the asymmetry is near 1, Vzz's sign and axis say little.", "The remaining notes are on the crystal's structure and ground state.", "In r²SCAN+rVV10, a gap as narrow as this crystal's is often half the real one, or less."]}, "run_times": {"this_property": ["r²SCAN+rVV10 single point with electric field gradients (9 atoms, 128 k-points): 41 s on 4 vCPUs (Intel Xeon)."]}}